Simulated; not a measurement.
{"formula": "Pd6Au5Al", "space_group": "Cmmm", "property": "electric field gradients and quadrupole couplings", "method": {"name": "r²SCAN", "program": "our DFT code", "known_error": "These runs use's own PAW data, which differ from the ground state's."}, "notes": ["The gradients are for atoms at rest. Vzz is the tensor's principal value of largest size. A coupling is the size of eQVzz/h, for the isotope's tabulated quadrupole moment Q (Stone, IAEA, INDC(NDS)-0833, 2021). A site's number counts its element's sites in the structure's order.", "Spin–orbit coupling is left out, which can move the gradients at and beside Au. In our tests it moved some heavy elements' by next to nothing, and Bi's in Bi₂Se₃ by over half."], "caution": "Some of these results are doubtful; see the notes after them.", "structure": {"cell": {"a": 4.275, "b": 12.808, "c": 6.98}, "sites": [["Pd", "4k", 0, 0, 0.2722], ["Pd", "8n", 0, 0.3418, 0.258], ["Au", "2b", 0.5, 0, 0], ["Au", "4i", 0, 0.1669, 0], ["Au", "4j", 0, 0.1722, 0.5], ["Al", "2c", 0.5, 0, 0.5]], "relaxed_in": "r²SCAN", "starting_structure": "a guess, made by putting other elements into a known structure and scaling its cell"}, "values": {"sites": {"Pd1": {"Vzz_1e21_V_per_m2": -4.28, "asymmetry": 0.03, "isotope": "105Pd", "quadrupole_coupling_size_MHz": 68.2, "highest_NQR_line_MHz": 20.5}, "Pd2": {"Vzz_1e21_V_per_m2": 3.55, "asymmetry": 0.21, "isotope": "105Pd", "quadrupole_coupling_size_MHz": 56.6, "highest_NQR_line_MHz": 16.8}, "Au1": {"Vzz_1e21_V_per_m2": 4.38, "asymmetry": 0.95, "Vzz_axis": "along a", "isotope": "197Au", "quadrupole_coupling_size_MHz": 58.0, "highest_NQR_line_MHz": 33.1}, "Au2": {"Vzz_1e21_V_per_m2": -3.16, "asymmetry": 0.39, "Vzz_axis": "along a", "isotope": "197Au", "quadrupole_coupling_size_MHz": 41.7, "highest_NQR_line_MHz": 21.4}, "Au3": {"Vzz_1e21_V_per_m2": 1.63, "asymmetry": 0.51, "Vzz_axis": "along c", "isotope": "197Au", "quadrupole_coupling_size_MHz": 21.5, "highest_NQR_line_MHz": 11.2}, "Al": {"Vzz_1e21_V_per_m2": -0.64, "asymmetry": 0.06, "isotope": "27Al", "quadrupole_coupling_size_MHz": 2.27, "highest_NQR_line_MHz": 0.68}}}, "ground_state": {"method": "r²SCAN", "program": "our DFT code", "energy_above_hull_meV_per_atom": 7, "magnetic_order": "none"}, "notes_on_the_results": {"notes": ["At Au3, a coarser mesh of k-points changes the gradient by 17%.", "By Löwdin's projections in our DFT code, Au1's d orbitals hold 9.74 electrons, and dxy + dx²−y² − (dxz + dyz)/2 − dz² is −0.03, with z along the axis of Vzz; Au2's d orbitals hold 9.76 electrons, and dxy + dx²−y² − (dxz + dyz)/2 − dz² is +0.01, with z along the axis of Vzz; Au3's d orbitals hold 9.71 electrons, and dxy + dx²−y² − (dxz + dyz)/2 − dz² is −0.02, with z along the axis of Vzz. These counts move charge from anions to cations, so they compare only between sites with like neighbours, and to about 0.03 electron. A positive imbalance makes Vzz more positive, but uneven p orbitals, which aren't counted, often outweigh it.", "The gradient at Pd1 and Pd2 is what is left of large parts that cancel. In our repeats of gradients over 0.3 × 10²¹ V/m² that passed our other checks, our DFT code's and VASP's sizes differed by over a quarter at 3 of 36 sites of Pd.", "The gradient at Au1, Au2 and Au3 is less sure than the known error says. Those of linear gold(I) were 11 to 38% too small, and those of square-planar gold(III) up to 1.9 mm/s off, most of all where the measured one is near zero.", "At Pd1, Pd2 and Al, a coarser mesh of k-points may change the gradient by up to a quarter, or by 0.04 × 10²¹ V/m² where it is small.", "Where the asymmetry is near 1, Vzz's sign and axis say little.", "The remaining notes are on the crystal's structure and ground state.", "Another structure of this formula, one from Alexandria in space group Immm, lies 7 meV per atom below the crystal."]}, "run_times": {"this_property": ["Our DFT code, r²SCAN single point with electric field gradients (12 atoms, 1,050 k-points): 2.1 min on 4 vCPUs (Intel Xeon).", "Our DFT code, r²SCAN single point with electric field gradients on a coarser k-mesh as a check (12 atoms, 480 k-points): 31 s on 4 vCPUs (Intel Xeon).", "Our DFT code, r²SCAN single point (12 atoms, 480 k-points): 23 s on 16 vCPUs (Intel Xeon).", "Together these used 17 vCPU-minutes."]}}